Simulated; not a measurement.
{"formula": "Li5ReO6", "space_group": "C2/m", "property": "elastic stiffness", "method": {"name": "r²SCAN, from the stresses under strains of about 1% with the atoms relaxed, at 0 K", "program": "dft", "known_error": "In our tests of r²SCAN on semiconductors and insulators without moments, the bulk modulus was typically 6% from the measured one (167 crystals), and the shear modulus 4%, mostly too high (57)."}, "notes": ["The constants are the independent ones, in Voigt's notation, with x along a and y in the plane of a and b.", "The first three moduli are a polycrystal's, as Hill's means of Reuss's and Voigt's bounds, and they give the sound speeds and the Debye temperature. The hydrostatic bulk modulus is a single crystal's, in the limit of zero pressure. The minimum conductivity is Cahill's estimate of what vibrations alone would carry in the same solid fully disordered, at high temperature, and isn't the crystal's.", "An elastically stable crystal can still have unstable vibrations.", "The values leave out spin–orbit coupling.", "The remaining notes are on the crystal's structure and ground state.", "The gap in r²SCAN is typically 20 to 30% too narrow, by our tests."], "values": {"bulk_modulus_GPa": 93.8, "shear_modulus_GPa": 69.4, "young_modulus_GPa": 167, "poisson_ratio": 0.2, "elastically_stable": true, "elastic_constants_GPa": {"C11": 198, "C12": 47.0, "C13": 29.7, "C22": 213, "C23": 29.3, "C33": 225, "C44": 54.0, "C55": 58.9, "C66": 77.6, "C15": 27.1, "C25": -14.2, "C35": 3.4, "C46": -15.5}, "density_g_per_cm3": 5.14, "hydrostatic_bulk_modulus_GPa": 93.4, "bulk_modulus_bounds_GPa": [93.4, 94.2], "shear_modulus_bounds_GPa": [65.4, 73.4], "universal_anisotropy_index": 0.62, "bulk_over_shear_modulus": 1.35, "young_moduli_along_x_y_z_GPa": [170, 192, 218], "linear_compressibilities_along_x_y_z_per_TPa": [3.92, 3.27, 3.51], "longitudinal_sound_speed_km_per_s": 6.02, "transverse_sound_speed_km_per_s": 3.68, "mean_sound_speed_km_per_s": 4.06, "debye_temperature_K": 591, "minimum_lattice_thermal_conductivity_W_per_m_K": 1.8}, "structure": {"cell": {"a": 5.029, "b": 8.676, "c": 4.997, "beta": 110.03}, "sites": [["Li", "2a", 0, 0, 0], ["Li", "4g", 0, 0.3233, 0], ["Li", "4h", 0, 0.1663, 0.5], ["Re", "2d", 0, 0.5, 0.5], ["O", "4i", 0.2717, 0, 0.7266], ["O", "8j", 0.2304, 0.3468, 0.734]], "relaxed_in": "r²SCAN", "starting_structure": "a measured one from the Crystallography Open Database"}, "ground_state": {"method": "r²SCAN", "program": "dft", "energy_above_hull_meV_per_atom": 0, "magnetic_order": "none"}, "run_times": {"this_property": ["r²SCAN relaxation in a fixed cell for the elastic constants, 9 runs (12 atoms, 192 k-points): from 7 s (1 step) to 15 s (4 steps) on 16 vCPUs (AMD EPYC), summing to 97 s."]}}